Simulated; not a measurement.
{"material": "amorphous SiO₂/largely crystalline HfO₂ with an oxide layer of 50% V and 50% W", "family": "dipole layers between amorphous silica and largely crystalline hafnia", "design": {"dopant": "V", "codopant": "W", "share": 50}, "added_cations_1e14_per_cm2": {"V": 3.63, "W": 3.63}, "method": "Learned potentials made this structure. NEP89 quenched the two films, and PET-MAD relaxed them, and then, with every mass set to 25 u, melted the middle of the stack at 5000 K, held it at 3200 K for 4.5 ps, cooled it to 1400 K in 9 ps and then to 100 K, and relaxed it. r²SCAN at 500 eV (PAW, Γ point, dipole correction) then relaxed it for up to 12 steps, towards 0.12 eV/Å. Atoms tagged 0 stayed where the potentials put them, and those tagged 2 moved as one body. The undoped stacks' and crystalline oxides' values were calculated beforehand in the DFT code, with the same PAW files. A threshold shift is the vacuum step of a blank, which is the same stack with a layer of HfO₂, less this stack's. Each film's order is measured by the strongest Bragg peak of its outermost 12 cations, which is 1 in a perfect crystal. With only that many atoms, even a glass has a sizeable peak by chance. They are mostly atoms that are held during the melt, so either film can be less ordered nearer the layer. A cell counts only if a chain of bonds to oxygen joins the silica to the hafnia. By our own rule, a bond is within 1.25 times the sum of two covalent radii, or 3.1 Å for Ag, Cd, Hg, Tl, Pb, Bi and Po. This test wasn't applied to the blank's cells, or to those of the check against measurements.", "check_against_measurements": "This method missed its check: for six elements, differences between mean shifts were 0.32 V off, where 0.25 was allowed and predicting no change gives 0.44. That supports a large change's direction, and not its size. The other quantities are unchecked. No measured shift was compared for V. No measured shift was compared for W.", "limits": "There is no silicon channel, gate metal or fixed charge, and the layer was put at the interface by hand. The potentials have no explicit long-range electrostatics. PET-MAD's energies favour large dipoles more than r²SCAN's do, so it probably exaggerates differences between layers. The slab's free faces can set its gap. The melt's height is fixed by an assumed volume for each oxide, which the added thickness mostly repeats.", "zero_of_the_shifts": "The blank only adds HfO₂ to HfO₂, which should shift nothing, yet its vacuum step lies 0.26 ± 0.05 V from that of the stack with no layer, for an unknown cause. So the zero of these shifts is unsure by about that much, and those from the blank were mostly more negative than the measured ones. This layer's mean shift is negative from the blank and positive from the stack with no layer, so the calculation doesn't show which way it moves a threshold.", "threshold_shift_of_all_cells_V": {"mean": -0.227, "standard_error": 0.069, "cells": 107, "mean_from_the_stack_with_no_layer": 0.031}, "r2SCAN": {"vacuum_step_hafnia_less_silica_eV": -1.462, "slab_gap_eV": 1.629, "highest_filled_state_shares": {"O": 0.94, "Si": 0.0, "Hf": 0.06, "W": 0.0, "V": 0.01}, "lowest_empty_state_shares": {"O": 0.28, "Si": 0.01, "Hf": 0.01, "W": 0.02, "V": 0.69}, "threshold_shift_V": -0.482, "largest_force_left_eV_per_angstrom": 0.112, "dopants": {"V": {"effective_coordination_number": 3.67, "oxygen_bond_angstrom": 1.711, "share_of_its_oxygens_on_Si": 0.2, "share_of_its_oxygens_on_Hf": 0.47}, "W": {"effective_coordination_number": 4.25, "oxygen_bond_angstrom": 1.814, "share_of_its_oxygens_on_Si": 0.17, "share_of_its_oxygens_on_Hf": 0.5}}, "strongest_Bragg_peak_of_the_outermost": {"Hf": 1.0, "Si": 0.64}, "fewest_bonds_to_cut_to_part_the_films": 6, "Si_O_Si_bridges": 44, "oxygens_on_one_Si": 8, "O_O_bonds": 0}, "structure_from_the_learned_potentials": {"cell_angstrom": [10.5, 10.5, 31.0], "elements": "O O O O O Si Si O Si Si Si Si O O O O O O Si O O O Si O Si Si O Si Si O O O O O O Si O O O O Si O O O O Si Si Si O O O Si Si Si O O O O O O O Si O O O Si O O Si Si O O Hf Hf O Hf Hf O Hf O O O O O Hf O O O O Hf O O Hf Hf Hf Hf Hf O Hf O O Hf Hf O O O O O O O O Hf O O Hf O Hf O O O O O Hf O O Hf O O O O O Hf O O O O Hf O Hf O O O Hf O O O W O O O V O O O O V W O V O O O V O W O O O O O O O O W", "tags": "111000101010110100111100010011000101110011101011010100111101110001110000212121122211121111122121111122212111222222222221211111122122211121121222111111111111111111111111111111", "positions_angstrom": [[7.648, 0.688, 10.152], [1.478, 7.922, 10.147], [6.464, 5.35, 15.341], [3.056, 2.138, 5.58], [9.836, 2.84, 7.873], [6.588, 8.017, 8.83], [8.114, 5.166, 15.254], [6.633, 6.939, 7.626], [2.486, 9.218, 10.254], [5.746, 5.693, 7.138], [7.354, 4.069, 12.712], [9.728, 3.36, 6.319], [9.59, 9.36, 10.558], [5.61, 1.52, 14.878], [7.892, 8.933, 8.675], [3.831, 1.804, 13.0], [4.562, 0.267, 6.748], [6.863, 2.815, 7.813], [6.013, 6.534, 11.611], [1.442, 2.398, 12.132], [7.86, 3.032, 11.559], [6.481, 7.301, 10.274], [1.737, 2.535, 6.414], [1.404, 1.349, 7.49], [3.181, 6.99, 6.993], [1.858, 6.472, 9.529], [0.522, 5.616, 8.822], [4.098, 9.515, 7.614], [9.89, 9.454, 12.156], [1.957, 8.796, 16.585], [2.936, 9.624, 8.766], [5.341, 8.984, 8.503], [10.031, 4.957, 6.444], [10.105, 0.565, 12.32], [1.696, 6.51, 6.592], [0.779, 1.173, 11.369], [3.733, 8.864, 11.237], [1.776, 10.467, 10.98], [3.284, 7.019, 8.628], [5.412, 4.876, 8.499], [5.393, 1.961, 13.312], [0.324, 1.826, 9.988], [5.886, 3.502, 13.185], [1.871, 3.975, 7.182], [2.966, 4.276, 12.99], [6.883, 3.196, 6.218], [3.241, 5.454, 11.932], [2.539, 2.742, 13.222], [3.531, 8.483, 6.491], [2.957, 6.828, 12.727], [0.426, 2.668, 5.458], [3.928, 8.124, 12.661], [5.512, 3.273, 8.613], [0.095, 1.511, 8.446], [10.133, 6.105, 12.513], [7.199, 5.589, 12.168], [2.3, 5.377, 10.626], [8.291, 4.094, 14.037], [6.562, 4.777, 6.089], [6.206, 1.101, 12.225], [0.663, 8.67, 12.856], [8.638, 10.09, 9.476], [9.449, 0.382, 8.348], [4.343, 6.039, 6.413], [8.344, 2.953, 5.611], [6.896, 1.853, 10.944], [5.72, 2.62, 10.086], [4.759, 5.523, 11.364], [0.892, 5.282, 7.284], [4.426, 1.811, 6.371], [4.299, 2.592, 7.794], [5.72, 2.302, 5.523], [7.402, 1.88, 25.112], [0.477, 0.299, 21.147], [2.149, 0.736, 25.531], [0.05, 7.569, 21.548], [3.901, 1.887, 25.111], [6.002, 7.292, 21.127], [8.189, 0.147, 18.647], [2.146, 5.99, 25.539], [0.399, 3.14, 23.533], [9.149, 8.43, 25.481], [3.898, 9.367, 19.446], [1.01, 10.431, 14.778], [3.764, 2.717, 21.423], [5.654, 0.736, 25.535], [5.476, 7.633, 12.709], [4.237, 1.521, 19.691], [0.694, 7.333, 14.87], [7.381, 2.165, 21.592], [8.958, 4.443, 21.923], [0.396, 5.665, 23.724], [3.897, 7.14, 25.109], [7.754, 3.727, 18.312], [9.15, 9.798, 24.002], [7.178, 5.552, 21.141], [7.373, 8.832, 21.337], [5.704, 4.607, 22.01], [0.208, 3.565, 21.188], [9.402, 9.533, 21.912], [9.147, 5.988, 25.542], [0.398, 1.883, 25.112], [5.65, 9.801, 24.006], [5.492, 1.866, 21.896], [5.649, 5.992, 25.538], [2.202, 9.579, 21.892], [5.587, 9.651, 21.934], [2.199, 4.278, 21.878], [7.402, 0.415, 23.714], [5.648, 3.178, 25.486], [9.15, 3.175, 25.494], [2.148, 9.804, 24.003], [2.146, 8.431, 25.475], [0.398, 8.391, 23.522], [7.4, 7.137, 25.111], [0.398, 0.418, 23.716], [9.149, 4.547, 24.02], [7.408, 3.138, 23.533], [5.645, 8.432, 25.481], [8.655, 7.093, 21.446], [3.9, 8.392, 23.523], [9.626, 1.854, 21.436], [0.278, 4.944, 18.048], [7.542, 5.86, 19.074], [10.187, 0.251, 19.322], [0.448, 9.222, 18.077], [3.795, 6.639, 15.502], [7.404, 8.387, 23.525], [3.898, 5.664, 23.726], [7.068, 3.503, 20.167], [3.902, 0.418, 23.719], [5.649, 4.552, 24.016], [2.151, 3.178, 25.486], [5.968, 2.946, 17.262], [7.751, 8.61, 19.346], [3.104, 6.82, 20.977], [0.397, 7.139, 25.108], [0.641, 5.822, 20.766], [3.993, 8.567, 21.359], [9.148, 0.731, 25.532], [8.302, 1.927, 17.908], [7.401, 5.664, 23.725], [2.146, 4.551, 24.015], [3.901, 3.14, 23.529], [3.949, 4.238, 20.029], [9.592, 1.713, 15.364], [2.52, 5.334, 20.086], [1.96, 2.392, 14.681], [9.169, 9.359, 17.38], [1.385, 3.828, 19.468], [9.833, 7.237, 13.563], [2.112, 5.947, 18.427], [0.677, 8.613, 20.01], [8.701, 4.697, 16.689], [8.739, 6.561, 14.772], [4.485, 0.281, 18.649], [4.792, 5.387, 16.113], [3.381, 9.018, 13.929], [4.855, 2.24, 16.284], [3.973, 3.701, 15.798], [4.968, 5.629, 17.794], [1.012, 0.632, 17.245], [8.207, 7.289, 18.223], [9.995, 6.916, 18.001], [0.679, 1.824, 15.942], [8.749, 8.566, 12.901], [1.841, 1.802, 21.262], [9.518, 4.04, 19.258], [6.09, 0.104, 18.238], [7.54, 0.387, 20.581], [0.711, 3.461, 16.761], [7.33, 7.384, 16.916], [3.873, 1.06, 17.053], [1.732, 8.838, 14.807]]}, "structure_after_r2SCAN": {"cell_angstrom": [10.5, 10.5, 31.0], "elements": "O O O O O Si Si O Si Si Si Si O O O O O O Si O O O Si O Si Si O Si Si O O O O O O Si O O O O Si O O O O Si Si Si O O O Si Si Si O O O O O O O Si O O O Si O O Si Si O O Hf Hf O Hf Hf O Hf O O O O O Hf O O O O Hf O O Hf Hf Hf Hf Hf O Hf O O Hf Hf O O O O O O O O Hf O O Hf O Hf O O O O O Hf O O Hf O O O O O Hf O O O O Hf O Hf O O O Hf O O O W O O O V O O O O V W O V O O O V O W O O O O O O O O W", "tags": "111000101010110100111100010011000101110011101011010100111101110001110000212121122211121111122121111122212111222222222221211111122122211121121222111111111111111111111111111111", "positions_angstrom": [[7.647, 0.728, 10.173], [1.482, 7.94, 10.153], [6.566, 5.434, 15.413], [3.056, 2.138, 5.58], [9.836, 2.84, 7.873], [6.588, 8.017, 8.83], [8.209, 5.25, 15.298], [6.633, 6.939, 7.626], [2.488, 9.239, 10.257], [5.746, 5.693, 7.138], [7.421, 4.157, 12.737], [9.728, 3.36, 6.319], [9.567, 9.417, 10.606], [5.696, 1.686, 14.971], [7.892, 8.933, 8.675], [3.898, 1.914, 13.112], [4.562, 0.267, 6.748], [6.863, 2.815, 7.813], [6.042, 6.592, 11.633], [1.57, 2.437, 12.086], [7.882, 3.105, 11.572], [6.501, 7.324, 10.278], [1.737, 2.535, 6.414], [1.404, 1.349, 7.49], [3.181, 6.99, 6.993], [1.859, 6.489, 9.528], [0.522, 5.616, 8.822], [4.098, 9.515, 7.614], [9.908, 9.576, 12.194], [2.008, 8.905, 16.596], [2.936, 9.624, 8.766], [5.341, 8.984, 8.503], [10.031, 4.957, 6.444], [10.136, 0.685, 12.319], [1.696, 6.51, 6.592], [0.828, 1.241, 11.356], [3.749, 8.923, 11.232], [1.769, 10.495, 10.956], [3.284, 7.019, 8.628], [5.412, 4.876, 8.499], [5.465, 2.078, 13.39], [0.341, 1.871, 9.975], [5.954, 3.614, 13.234], [1.871, 3.975, 7.182], [2.992, 4.374, 13.014], [6.883, 3.196, 6.218], [3.263, 5.538, 11.946], [2.585, 2.838, 13.238], [3.531, 8.483, 6.491], [2.986, 6.921, 12.73], [0.426, 2.668, 5.458], [3.965, 8.21, 12.667], [5.512, 3.273, 8.613], [0.095, 1.511, 8.446], [10.18, 6.264, 12.566], [7.246, 5.674, 12.193], [2.322, 5.424, 10.643], [8.376, 4.199, 14.054], [6.562, 4.777, 6.089], [6.252, 1.197, 12.295], [0.698, 8.82, 12.904], [8.62, 10.11, 9.488], [9.449, 0.382, 8.348], [4.343, 6.039, 6.413], [8.344, 2.953, 5.611], [6.918, 1.911, 10.976], [5.732, 2.646, 10.099], [4.787, 5.584, 11.398], [0.892, 5.282, 7.284], [4.426, 1.811, 6.371], [4.299, 2.592, 7.794], [5.72, 2.302, 5.523], [7.482, 2.066, 25.221], [0.552, 0.499, 21.256], [2.229, 0.922, 25.64], [0.139, 7.752, 21.653], [3.981, 2.072, 25.22], [6.104, 7.46, 21.223], [8.283, 0.302, 18.788], [2.226, 6.176, 25.648], [0.478, 3.325, 23.642], [9.229, 8.615, 25.59], [3.898, 9.592, 19.543], [1.099, 10.588, 14.812], [3.861, 2.934, 21.53], [5.734, 0.922, 25.644], [5.512, 7.716, 12.708], [4.284, 1.747, 19.792], [0.768, 7.46, 14.891], [7.457, 2.36, 21.703], [9.033, 4.604, 22.024], [0.476, 5.851, 23.833], [3.976, 7.326, 25.218], [7.854, 3.875, 18.403], [9.229, 9.983, 24.111], [7.268, 5.729, 21.23], [7.452, 8.998, 21.446], [5.797, 4.768, 22.109], [0.302, 3.746, 21.299], [9.496, 9.713, 22.015], [9.226, 6.174, 25.651], [0.478, 2.068, 25.221], [5.73, 9.987, 24.115], [5.572, 2.053, 21.994], [5.728, 6.178, 25.647], [2.262, 9.768, 21.998], [5.66, 9.827, 22.034], [2.303, 4.484, 21.986], [7.481, 0.6, 23.823], [5.728, 3.364, 25.595], [9.23, 3.36, 25.603], [2.228, 9.989, 24.112], [2.226, 8.617, 25.584], [0.478, 8.577, 23.631], [7.479, 7.323, 25.22], [0.478, 0.604, 23.825], [9.228, 4.733, 24.128], [7.488, 3.323, 23.642], [5.725, 8.618, 25.59], [8.751, 7.266, 21.562], [3.98, 8.578, 23.632], [9.708, 2.037, 21.531], [0.384, 5.074, 18.132], [7.651, 6.034, 19.161], [10.284, 0.412, 19.419], [0.542, 9.367, 18.161], [3.939, 6.774, 15.494], [7.484, 8.572, 23.634], [3.978, 5.85, 23.835], [7.157, 3.674, 20.251], [3.982, 0.604, 23.828], [5.729, 4.738, 24.125], [2.231, 3.363, 25.595], [6.06, 3.132, 17.344], [7.819, 8.765, 19.454], [3.176, 7.032, 21.077], [0.477, 7.325, 25.217], [0.716, 5.997, 20.869], [4.05, 8.788, 21.461], [9.228, 0.917, 25.641], [8.374, 2.068, 18.02], [7.481, 5.85, 23.834], [2.226, 4.736, 24.124], [3.981, 3.326, 23.638], [4.029, 4.462, 20.117], [9.651, 1.851, 15.484], [2.594, 5.542, 20.188], [1.94, 2.569, 14.682], [9.25, 9.475, 17.516], [1.485, 4.014, 19.581], [9.885, 7.375, 13.64], [2.195, 6.132, 18.517], [0.752, 8.752, 20.088], [8.797, 4.786, 16.734], [8.812, 6.664, 14.844], [4.548, 0.491, 18.766], [4.898, 5.531, 16.182], [3.444, 9.125, 13.93], [4.942, 2.411, 16.378], [4.031, 3.847, 15.901], [5.049, 5.839, 17.853], [1.094, 0.74, 17.303], [8.3, 7.467, 18.297], [10.068, 7.034, 18.071], [0.756, 1.95, 16.008], [8.795, 8.714, 13.0], [1.909, 2.015, 21.387], [9.614, 4.191, 19.34], [6.156, 0.282, 18.406], [7.632, 0.561, 20.707], [0.823, 3.561, 16.877], [7.402, 7.541, 17.0], [3.954, 1.24, 17.152], [1.794, 8.98, 14.821]]}, "notes_on_the_results": {"note": "This is one small cell. Its step scatters from cell to cell by 0.6 to 1.2 V, depending on the layer, so only the mean of many is a prediction. A state's shares are as the DFT code divides it among the atoms, and another division would give other shares. In 26 of the 107 cells in the mean, cutting 3 bonds or fewer would part the two films. The other 81 have a mean shift of −0.27 ± 0.08 V."}, "run_times": ["melt and quench of 2 cells with the learned potential PET-MAD, 64 runs (174 atoms): 2,150 to 5,982 s each on 4 vCPUs (AMD EPYC, Intel Xeon).", "r²SCAN relaxation, 128 runs (174 atoms): 134 to 1,128 s each on 16 vCPUs (AMD EPYC, Intel Xeon).", "HSE06 single point (174 atoms): 727 s on 16 vCPUs (AMD EPYC)."]}